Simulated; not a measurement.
{"formula": "Cu5Al2Si", "space_group": "I4/mmm", "property": "electric field gradients and quadrupole couplings", "method": {"name": "r²SCAN", "program": "dft", "known_error": "In our tests on 74 crystals, 83 quadrupole couplings of various elements lay typically 10% from the measured ones, and within 25% four times in five, though small ones can be far off."}, "notes": ["The gradients are for atoms at rest. Vzz is the tensor's principal value of largest size. A coupling is the size of eQVzz/h, for the isotope's tabulated quadrupole moment Q (Stone, IAEA, INDC(NDS)-0833, 2021). A site's number counts its element's sites in the structure's order."], "caution": "Some of these results are doubtful; see the notes after them.", "structure": {"cell": {"a": 3.812, "c": 13.622}, "sites": [["Cu", "2a", 0, 0, 0], ["Cu", "8g", 0, 0.5, 0.1219], ["Al", "4e", 0, 0, 0.2481], ["Si", "2b", 0, 0, 0.5]], "relaxed_in": "r²SCAN", "starting_structure": "a calculated one from the Alexandria database"}, "values": {"sites": {"Cu1": {"Vzz_1e21_V_per_m2": -0.4, "asymmetry": 0.0, "Vzz_axis": "along c", "isotope": "63Cu", "quadrupole_coupling_size_MHz": 2.11, "highest_NQR_line_MHz": 1.06}, "Cu2": {"Vzz_1e21_V_per_m2": -1.46, "asymmetry": 0.8, "Vzz_axis": "at right angles to c", "isotope": "63Cu", "quadrupole_coupling_size_MHz": 7.74, "highest_NQR_line_MHz": 4.26}, "Al": {"Vzz_1e21_V_per_m2": 0.07, "asymmetry": 0.0, "isotope": "27Al", "quadrupole_coupling_size_MHz": 0.258, "highest_NQR_line_MHz": 0.077}, "Si": {"Vzz_1e21_V_per_m2": 0.82, "asymmetry": 0.0}}}, "ground_state": {"method": "r²SCAN", "program": "dft", "energy_above_hull_meV_per_atom": 105, "magnetic_order": "none"}, "notes_on_the_results": {"notes": ["At Cu1, a coarser mesh of k-points changes the gradient by 15%.", "By Löwdin's projections, Cu1's d orbitals hold 9.76 electrons, and dxy + dx²−y² − (dxz + dyz)/2 − dz² is −0.02, with z along the axis of Vzz; Cu2's d orbitals hold 9.72 electrons, and dxy + dx²−y² − (dxz + dyz)/2 − dz² is −0.03, with z along the axis of Vzz. These counts move charge from anions to cations, so they compare only between sites with like neighbours, and to about 0.03 electron. A positive imbalance makes Vzz more positive, but uneven p orbitals, which aren't counted, often outweigh it.", "At Al and Si, a coarser mesh of k-points may change the gradient by up to a quarter, or by 0.04 × 10²¹ V/m² where it is small.", "Where the asymmetry is near 1, Vzz's sign and axis say little."]}, "run_times": {"this_property": ["r²SCAN single point with electric field gradients (8 atoms, 3,969 k-points): 12 s on 16 vCPUs (Intel Xeon).", "r²SCAN single point with electric field gradients (8 atoms, 1,944 k-points): 37 s on 4 vCPUs (Intel Xeon).", "r²SCAN single point (8 atoms, 972 k-points): 39 s on 4 vCPUs (Intel Xeon).", "Together these used 8.3 vCPU-minutes."]}}